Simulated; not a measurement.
{"step": "Me-amd* + NH3* → HMe-amd* + NH2*", "abbreviations": {"HMe-amd": "N,N'-dimethylacetamidine, C4H10N2", "Me-amd": "N,N'-dimethylacetamidinate, C4H9N2"}, "face": "Cu(111)", "about": "Part of a network of reactions for the thermal atomic layer deposition of Cu on itself. The slab was cut from the crystal at rev-vdW-DF2's lattice (a = 3.608 Å), and is 6.2 Å thick, with its lowest 50% of atoms held. In rev-vdW-DF2's tests of this slab with Cl, CO and an adatom, a finer k-mesh than the energies' moved an energy of adsorption by up to 0.02 eV (1.4%), a wider cell (where the site was the same) by 0.03 eV (2.2%), and more held layers by 0.04 eV (3.0%), where the percentages are of those energies' mean size.", "method": "Plane-wave PAW DFT in our DFT code. rev-vdW-DF2 made the structures and vibrations, from starts that learned potentials proposed, and r²SCAN+rVV10, optB88-vdW and RPBE are single points on those structures. optB88-vdW is close kin to rev-vdW-DF2, so their agreement shows little, and RPBE has no dispersion, so it binds large fragments too weakly. A star marks what is adsorbed. Each fragment is alone in its cell on a clean face, where a film that grows is crowded and rough. Energies are electronic, with no zero-point energy unless they say so. The slab is Cu64, with its lowest 32 atoms held, in a cell of 0.90 nm² by 25 Å, with a dipole correction. Its k-mesh is 2×2 shifted for structures and 4×4 shifted for energies, which are extrapolated from a Gaussian smearing of 0.2 eV. Each energy had a search for lower electronic states. rev-vdW-DF2's also tested for a magnet, and the other methods have spin only where it found one. Wavenumbers are with the slab held still, so by the reduced mass the stretch of a bond to one of its atoms is too low, by up to about half where that atom is much the lighter. Reactants and products are each at their lowest found, and apart, from runs that aren't among those timed here. Atoms count as bonded within 1.22 times the sum of their covalent radii plus 0.1 Å, and hollows of different stacking aren't told apart.", "search": "The learned potential PET-MAD began 18 scans and 40 guesses with the bonds half made, and refined the lowest, which it also tried at 24 other places. Another learned potential climbed from 32 copies of the lowest tops. DFT tried 3 of the lowest paths, and a lower one may exist. Moves between sites and conformers are taken to be faster than the step. One calculator jumped between all these structures, which is the likely cause of any warning on its trajectory's energy.", "known_errors": ["Against 15 barriers of small molecules on Ru, Rh, Ir and NiAl, derived from measurements (three are those of functionals that match molecular beams, one of them RPBE), the mean absolute error was 0.41 eV (46% of the mean size) in rev-vdW-DF2, 0.50 (55%) in r²SCAN+rVV10, 0.35 (39%) in optB88-vdW and 0.16 (18%) in RPBE. On average rev-vdW-DF2 put the 7 from the gas 0.56 eV (77%) too low, the 5 splittings on the surface 0.29 eV (31%) too low and the 3 recombinations 0.28 eV (22%) too high. In rev-vdW-DF2, 29 differences between them of over 0.2 eV (0.87 on average) were 58% off, and 86% had the right sign. So rev-vdW-DF2 missed our pass mark (0.2 eV and 25%, with differences under 50% off and 85% right in sign). RPBE met it. Trends between faces are barely tested. No measured case had a halogen, a precursor or a large ligand, or was on Mo or a silicide.", "A random 162 steps were searched again on PET-MAD alone, about three times as hard and from another seed. In rev-vdW-DF2 its top was over 0.1 eV lower (about 14% of a typical barrier) in 24, and that much higher in 11. Only 10 of the lower ones were converged saddles that lead to the products, and those were at most 0.5 eV lower.", "As a test of the program alone, VASP made r²SCAN+rVV10 single points on the same structures for 1099 steps of smaller fragments without spin. Its barriers differed from our DFT code's by a mean 0.004 eV (0.6% of their mean size), and by at most 0.03."], "outcome": "The top is a saddle that was converged on DFT's forces, with a negative curvature along its mode. DFT relaxations from its two sides gave the structures before and after it. Those could stop at 0.05 eV/Å, so either may be a shelf and no true minimum.", "top_above_the_reactants_eV": {"rev-vdW-DF2": 0.74, "r²SCAN+rVV10": 0.76, "optB88-vdW": 0.73, "RPBE": 0.93, "range": "0.20 eV, 25% of their mean size (0.03 eV without RPBE)"}, "reaction_energy_eV": {"rev-vdW-DF2": 0.52, "r²SCAN+rVV10": 0.55, "optB88-vdW": 0.52, "RPBE": 0.45, "range": "0.10 eV, 20% of their mean size (0.03 eV without RPBE)", "signs": "agree"}, "rates": {"about": "By transition-state theory, at kT/h over the highest in free energy of the top and the two sides, with no tunnelling, diffusion or count of equivalent paths. Where two fragments meet, a constant is per site, and is to be multiplied by both coverages. The adsorbate's atoms vibrate harmonically on a rigid slab, with imaginary modes and those under 50 cm⁻¹ raised to that, which understates the entropy of what is loosely bound.", "°C": [200, 300, 400], "forward": {"rev-vdW-DF2_zero_point_change_to_the_top_eV": -0.04, "rev-vdW-DF2_prefactor_over_the_top_at_300_°C_per_s": "1.4e+11", "log10_rate_constant_per_s": {"rev-vdW-DF2": [3.7, 5.0, 5.9], "r²SCAN+rVV10": [3.5, 4.8, 5.7], "optB88-vdW": [3.8, 5.1, 6.0], "RPBE": [1.8, 3.4, 4.5], "range": [2.0, 1.7, 1.5], "range_without_RPBE": [0.3, 0.3, 0.3]}}, "backward": {"rev-vdW-DF2_zero_point_change_to_the_top_eV": -0.04, "rev-vdW-DF2_prefactor_over_the_top_at_300_°C_per_s": "8.1e+11", "log10_rate_constant_per_s": {"rev-vdW-DF2": [10.0, 10.3, 10.5], "r²SCAN+rVV10": [10.1, 10.4, 10.6], "optB88-vdW": [10.1, 10.4, 10.6], "RPBE": [7.3, 8.1, 8.6], "range": [2.8, 2.3, 2.0], "range_without_RPBE": [0.1, 0.1, 0.1]}}}, "in_rev-vdW-DF2": {"apart": {"Me-amd*": "N to 1 Cu (×2)", "NH3*": "N to 1 Cu", "HMe-amd*": "N to 1 Cu", "NH2*": "N to 2 Cu"}, "along_the_path": {"before": {"eV_against_the_top_on_the_structures_mesh": -0.72, "parting_N16–H19_Å": 1.03, "forming_N11–H19_Å": 2.12, "bonded": "N to 1 Cu (×3)"}, "top": {"eV_against_the_top_on_the_structures_mesh": 0.0, "parting_N16–H19_Å": 1.72, "forming_N11–H19_Å": 1.08, "bonded": "N to 1 Cu (×3)"}, "after": {"eV_against_the_top_on_the_structures_mesh": -0.13, "parting_N16–H19_Å": 2.24, "forming_N11–H19_Å": 1.03, "bonded": "N to 1 Cu; N to 2 Cu"}}, "at_the_top": {"bonds_to_the_slab_Å": {"N5–Cu(s)": [2.06], "N11–Cu(s)": [2.28], "N16–Cu(s)": [1.98]}, "own_bonds_Å": {"C1–N5": 1.46, "N5–C6": 1.3, "C6–C7": 1.5, "C6–N11": 1.39, "N11–C12": 1.47}, "bader_charge_e": -0.42, "bader_charges_e": {"C1": 0.32, "N5": -1.12, "C6": 0.99, "C7": 0.01, "N11": -1.09, "C12": 0.32, "N16": -1.12}, "work_function_eV": {"clean": 5.02, "with_it": 3.31}, "d_band_centre_of_the_bonded_atoms_when_clean_eV": -2.44, "largest_move_of_a_slab_atom_Å": 0.19, "wavenumbers_cm-1": "104i 49 70 80 99 106 143 159 179 199 219 245 295 314 374 385 422 501 522 546 573 621 777 922 997 1024 1056 1073 1089 1109 1118 1171 1323 1356 1376 1404 1408 1419 1428 1437 1443 1454 1476 1529 1576 2410 2868 2910 2942 2945 2978 2987 3005 3010 3061 3315 3416", "structure_Å": "C1 0.00 0.00 2.85; H2 0.84 -0.67 2.59; H3 -0.92 -0.48 2.48; H4 -0.07 0.08 3.95; N5 0.13 1.31 2.21; C6 0.87 2.21 2.79; C7 1.83 1.92 3.90; H8 2.08 0.85 3.94; H9 1.43 2.23 4.88; H10 2.77 2.47 3.74; N11 0.77 3.52 2.32; C12 1.47 4.59 3.04; H13 2.56 4.52 2.89; H14 1.14 5.54 2.60; H15 1.24 4.59 4.12; N16 -1.85 4.39 1.87; H17 -1.76 5.37 2.18; H18 -2.65 4.00 2.38; H19 -0.26 3.78 2.17; Cu(s) -0.25 1.38 0.19; Cu(s) 1.09 3.63 0.07; Cu(s) -1.56 3.66 0.06"}}, "run_times": ["a search for a fragment's poses with the learned potential PET-MAD (79 atoms): 983 s on 16 vCPUs (Intel Xeon).", "a search for a step's saddles with the learned potential PET-MAD (83 atoms): 1,855 s on 16 vCPUs (Intel Xeon).", "rev-vdW-DF2 search for a saddle and its ends in our DFT code, with the learned potential PET-MAD choosing the steps, 2 runs (83 atoms): 542 to 948 s each on 16 vCPUs (Intel Xeon).", "rev-vdW-DF2 relaxation of a slab in our DFT code (64 atoms): 33 s on 16 vCPUs (AMD EPYC).", "rev-vdW-DF2 single point on a slab in our DFT code, with a search for lower electronic states, 3 runs (64 to 83 atoms): 22 to 996 s each on 16 vCPUs (AMD EPYC).", "r²SCAN+rVV10 single point on a slab in our DFT code, with a search for lower electronic states, 2 runs (64 to 83 atoms): 180 to 210 s each on 16 vCPUs (AMD EPYC).", "optB88-vdW single point on a slab in our DFT code, with a search for lower electronic states, 2 runs (64 to 83 atoms): 73 to 94 s each on 16 vCPUs (Intel Xeon).", "RPBE single point on a slab in our DFT code, with a search for lower electronic states, 2 runs (64 to 83 atoms): 50 to 194 s each on 16 vCPUs (AMD EPYC, Intel Xeon).", "searches for saddles and their ends with a learned potential, and not DFT (83 atoms): 29 s on one shared H100.", "rev-vdW-DF2 force constants of an adsorbate by finite differences in our DFT code, 4 runs (83 atoms): 423 to 708 s each on 16 vCPUs (AMD EPYC, Intel Xeon)."]}